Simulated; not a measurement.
{"reaction": "Mg(EtCp)2 + NH3 → Mg(EtCp)(NH2) + EtCpH", "what": "Exchange of EtCp in bis(ethylcyclopentadienyl)magnesium with NH3, in the gas", "ligands": {"EtCp": "ethylcyclopentadienyl", "NH2": "amido"}, "about": "Each species is calculated as one uncharged molecule in vacuum, in its lowest form found, whatever its form in a real solid, liquid or vapour. Molecules are chosen to fill series, and some have never been made.", "series": ["Exchange of EtCp in M(EtCp)2 with NH3, in the gas", "Exchange of X in MgX2 with NH3, in the gas", "Exchange of EtCp in Mg(EtCp)2 with a co-reactant, in the gas"], "method": {"program": "The DFT code, in Gaussian basis sets, with all electrons and scalar relativity (X2C).", "structures": "Shapes, conformers and spins were searched with the learned potential OrbMol-v2. The lowest few of each spin were then relaxed in PBE0-D3(BJ), which also gave the harmonic vibrations. That used x2c-TZVPPall on C and H, and the energies' basis on other atoms.", "energies": "Single points on those structures, each with a search for lower electronic states, in x2c-TZVPPall (quadruple zeta from K on) with added diffuse functions, and with no counterpoise correction. Open shells are unrestricted, and so is a singlet where that lowers it. Each species has the spin that is lowest in ωB97M-V, which is the main method. ωB97M(2) is a double hybrid.", "CCSD(T)": "On restricted Hartree–Fock orbitals, in x2c-TZVPPall, plus MP2's change on going to x2c-QZVPPall with added diffuse functions. Hf to Hg instead have cc-pwCVTZ-PP and cc-pwCVQZ-PP, with core potentials. The valence is correlated, with any shells just under it, and the rest is frozen. It isn't extrapolated to a complete basis.", "thermal_terms": "An ideal gas at 1 bar, of rigid rotors with PBE0-D3(BJ)'s unscaled harmonic vibrations. The entropy of modes under about 100 cm⁻¹ is damped by Grimme's formula. Only one conformer counts, so entropies and free energies of floppy molecules are rough. All the methods share these terms, and the spin–orbit shift.", "charges_and_bond_orders": "Intrinsic charges and spin populations come from the DFT code's own form of intrinsic atomic orbitals, and bond orders are Wiberg–Mayer indices in similar orbitals.", "spin_orbit_coupling": "Only degenerate radicals' first-order lowering is counted, from their PBE0 orbitals, or for a free atom from the DFT code's built-in PBE atom."}, "check_against_measurements": "This reaction counts as unchecked, as the check had too few cases like it. On 30 measured exchange enthalpies (nearly all the mean, per ligand, of replacing all of a centre's halides, methyls or hydrides with HF or water), ωB97M-V is off by a mean of 5 kJ/mol (11%), and passes the marks that were set beforehand.", "check_of_the_search": "Of 139 random reactions that were searched again, with 2.5 times the effort and other random starts, 0 of 263 species and 2 of 32 saddles came out over 4 kJ/mol lower. The largest fall in a barrier was 41 kJ/mol (13%). The reaction enthalpies moved by a mean of 0.1 kJ/mol (0.04%). That leaves out 1 whose repeat hadn't ended.", "products_less_reactants": {"enthalpy_at_298_K_kJ_per_mol": {"ωB97M-V": 94.5, "PBE0-D3(BJ)": 100.2, "r²SCAN-D4": 99.4, "ωB97M(2)": 95.4, "CCSD(T)": 93.0}, "agreement": "The 5 values agree on its sign. They span 7 kJ/mol, or 8% of ωB97M-V's.", "its_parts_kJ_per_mol": {"ωB97M-V electronic energy": 99.3, "spin–orbit shift": 0.0, "PBE0-D3(BJ) zero-point energy": -3.6, "heating to 298 K": -1.3}, "PBE0-D3(BJ)_entropy_at_298_K_J_per_mol_K": 64, "ωB97M-V_Gibbs_energy_at_1_bar_kJ_per_mol": {"298 K": 75, "500 K": 62, "700 K": 48}, "D3(BJ)_dispersion's_part_of_PBE0's_value_kJ_per_mol": 16.0}, "barrier": {"path": "One step, in the reactant's spin, in which one molecule of the co-reactant binds to the centre, and passes a hydrogen to the leaving ligand's donor atom. No other mechanism was searched, and one may be faster. Any complex of the two reactants isn't calculated here. Where a Lewis acid meets a base such as NH3 or H2O, the barrier from their complex can be higher by 100 kJ/mol or more.", "search": "It's the lowest found in 40 tries with the learned potential OrbMol-v2, refined in PBE0-D3(BJ). It was followed downhill to both sides in PBE0-D3(BJ) too.", "check_against_measurements": "This kind of step is unchecked, as the check had no such case. A check on 9 measured activation energies (of β-hydride elimination from alkyls of B, Al and Ga, and of the decay of SiH4, Si2H6 and GeH4) missed its marks, as only 5 gave a saddle in PBE0. With ωB97M-V added for such saddles, 9 of the same cases give one, and ωB97M-V is off by a mean of 10 kJ/mol (6.3%), and most on Si2H6, whose saddle lies under its products. Its changes between like molecules are 83% off, and too few are clear for a verdict.", "notes": ["In enthalpy the saddle lies below the separate products, so parting those takes more than this barrier."], "from_the_separate_reactants_to_the_saddle_without_tunnelling": {"enthalpy_at_298_K_kJ_per_mol": {"ωB97M-V": 69.6, "PBE0-D3(BJ)": 65.1, "r²SCAN-D4": 60.9, "ωB97M(2)": 72.5, "CCSD(T)": 71.5}, "agreement": "The 5 values agree on its sign. They span 12 kJ/mol, or 17% of ωB97M-V's.", "its_parts_kJ_per_mol": {"ωB97M-V electronic energy": 77.2, "spin–orbit shift": 0.0, "PBE0-D3(BJ) zero-point energy": -4.3, "heating to 298 K": -3.3}, "PBE0-D3(BJ)_entropy_at_298_K_J_per_mol_K": -142, "ωB97M-V_Gibbs_energy_at_1_bar_kJ_per_mol": {"298 K": 112, "500 K": 141, "700 K": 170}, "D3(BJ)_dispersion's_part_of_PBE0's_value_kJ_per_mol": -14.1}, "saddle_in_PBE0-D3(BJ)": {"imaginary_wavenumber_cm⁻¹": 270, "breaking": [{"bond": "N–H", "length_Å": 1.733, "order": 0.21}, {"bond": "Mg–C", "length_Å": 3.274, "order": 0.0}], "forming": [{"bond": "C–H", "length_Å": 1.186, "order": 0.64}, {"bond": "Mg–N", "length_Å": 1.977, "order": 0.37}], "moving_hydrogen's_intrinsic_charge_e": 0.24, "centre's_intrinsic_charge_e": 1.68, "atoms_Å": "Mg 0.000 0.000 0.000; C 0.875 2.119 -0.573; C 0.438 1.507 -1.776; C 1.272 1.185 -2.976; C 2.606 0.528 -2.654; C -0.963 1.340 -1.670; C -1.386 1.843 -0.415; C -0.246 2.333 0.256; H 1.894 2.388 -0.334; H 1.458 2.106 -3.542; H 0.696 0.541 -3.647; H 2.459 -0.425 -2.139; H 3.213 1.162 -2.005; H 3.183 0.332 -3.560; H -1.599 0.919 -2.435; H -2.403 1.872 -0.052; H -0.228 2.771 1.243; C -0.149 -3.259 0.278; C 0.502 -2.874 -0.984; C 1.865 -3.307 -1.400; C 2.957 -2.949 -0.398; C -0.331 -2.015 -1.641; C -1.585 -1.912 -0.907; C -1.503 -2.702 0.196; H 0.011 -4.253 0.686; H 1.860 -4.393 -1.543; H 2.097 -2.871 -2.376; H 2.745 -3.372 0.585; H 3.040 -1.867 -0.277; H 3.926 -3.326 -0.730; H -0.120 -1.534 -2.586; H -2.438 -1.323 -1.211; H -2.266 -2.826 0.952; N 0.782 -0.894 1.580; H 0.346 -2.475 1.018; H 1.779 -0.817 1.739; H 0.353 -0.728 2.482"}}, "rates": {"method": "Transition-state theory for this one path, with no tunnelling or recrossing, for a free precursor molecule in 100 Pa of the co-reactant. It's capped where the step or its reverse would outrun the collisions of hard spheres 5 Å across. Where the two bind by over about 90 kJ/mol, most of the precursor can be held as their complex, and reacts more slowly than this. It's the forward rate alone, in the high-pressure limit, so a small molecule at a reactor's pressure can be far slower, and a surface far faster. The rates aren't checked against measurements, and an error of 10 kJ/mol changes one 8-fold at 300 °C. The methods share their entropies, whose error can be tenfold too, and isn't in the spread.", "200 °C": {"log10_of_the_rate_per_s": {"ωB97M-V": -5.2, "PBE0-D3(BJ)": -4.7, "r²SCAN-D4": -4.2, "ωB97M(2)": -5.5, "CCSD(T)": -5.4}, "spread_across_methods_in_powers_of_ten": 1.3, "in_ωB97M-V": {"set_by": "the saddle", "ΔH_kJ_per_mol": 71, "log10_of_the_prefactor_of_exp(−ΔH/RT)_per_s": 2.6}}, "300 °C": {"log10_of_the_rate_per_s": {"ωB97M-V": -3.8, "PBE0-D3(BJ)": -3.4, "r²SCAN-D4": -3.0, "ωB97M(2)": -4.0, "CCSD(T)": -3.9}, "spread_across_methods_in_powers_of_ten": 1.1, "in_ωB97M-V": {"set_by": "the saddle", "ΔH_kJ_per_mol": 71, "log10_of_the_prefactor_of_exp(−ΔH/RT)_per_s": 2.7}}, "400 °C": {"log10_of_the_rate_per_s": {"ωB97M-V": -2.8, "PBE0-D3(BJ)": -2.4, "r²SCAN-D4": -2.1, "ωB97M(2)": -3.0, "CCSD(T)": -2.9}, "spread_across_methods_in_powers_of_ten": 0.9, "in_ωB97M-V": {"set_by": "the saddle", "ΔH_kJ_per_mol": 72, "log10_of_the_prefactor_of_exp(−ΔH/RT)_per_s": 2.8}}}, "species": [{"species": "Mg(EtCp)2", "name": "bis(ethylcyclopentadienyl)magnesium", "formula": "C14H18Mg", "spin": "singlet", "starts_relaxed": {"by the learned potential": 44, "by DFT, until clearly higher": 2}, "in_PBE0-D3(BJ)": {"bonds_to_the_centre": [{"ligand": "EtCp", "count": 2, "binds": "by 5 of its 5 possible donor atoms", "distances_Å": {"Mg–C": [2.315, 2.318, 2.32, 2.324, 2.344]}, "sum_of_those_bonds'_orders": 0.31, "ligand's_intrinsic_charge_e": -0.89}], "angles_degrees": {"EtCp–Mg–EtCp": [180]}, "centre's_charge_e": {"intrinsic": 1.78, "Bader": 1.71}, "dipole_moment_D": 0.65, "highest_filled_level_eV": -6.04, "orbital_gap_eV": 5.79, "zero_point_energy_kJ_per_mol": 735.8, "entropy_at_298_K_J_per_mol_K": 509, "strongest_harmonic_infrared_bands_[cm⁻¹,km/mol]": [[506, 100], [776, 209], [785, 84], [844, 123], [3122, 136]], "atoms_Å": "Mg 0.000 0.000 0.000; C 0.862 2.114 0.412; C 1.254 1.762 -0.904; C 2.654 1.646 -1.424; C 3.607 0.905 -0.499; C 0.069 1.619 -1.666; C -1.043 1.895 -0.834; C -0.551 2.203 0.452; H 1.528 2.309 1.240; H 3.047 2.652 -1.610; H 2.629 1.153 -2.399; H 3.270 -0.120 -0.326; H 3.679 1.395 0.473; H 4.613 0.861 -0.922; H 0.029 1.366 -2.716; H -2.081 1.876 -1.132; H -1.145 2.462 1.316; C 0.970 -1.852 1.018; C 0.715 -2.210 -0.328; C 1.737 -2.648 -1.332; C 1.531 -2.077 -2.727; C -0.690 -2.156 -0.514; C -1.292 -1.782 0.712; C -0.264 -1.592 1.661; H 1.948 -1.810 1.478; H 2.731 -2.377 -0.966; H 1.731 -3.742 -1.390; H 1.574 -0.985 -2.714; H 0.559 -2.362 -3.133; H 2.297 -2.436 -3.417; H -1.217 -2.386 -1.428; H -2.351 -1.664 0.888; H -0.395 -1.304 2.694"}}, {"species": "NH3", "name": "ammonia", "formula": "H3N", "smiles": "N", "spin": "singlet"}, {"species": "Mg(EtCp)(NH2)", "name": "amido(ethylcyclopentadienyl)magnesium", "formula": "C7H11MgN", "spin": "singlet", "starts_relaxed": {"by the learned potential": 36, "by DFT, until clearly higher": 3}, "in_PBE0-D3(BJ)": {"bonds_to_the_centre": [{"ligand": "EtCp", "count": 1, "binds": "by 5 of its 5 possible donor atoms", "distances_Å": {"Mg–C": [2.303, 2.303, 2.303, 2.307, 2.325]}, "sum_of_those_bonds'_orders": 0.28, "ligand's_intrinsic_charge_e": -0.91}, {"ligand": "NH2", "count": 1, "distances_Å": {"Mg–N": 1.89}, "bond_order": 0.47, "relaxed_force_constant_N_per_m": 265, "ligand's_intrinsic_charge_e": -0.78}], "angles_degrees": {"EtCp–Mg–N": [177]}, "centre's_charge_e": {"intrinsic": 1.69, "Bader": 1.7}, "dipole_moment_D": 0.74, "highest_filled_level_eV": -5.9, "orbital_gap_eV": 5.38, "zero_point_energy_kJ_per_mol": 430.6, "entropy_at_298_K_J_per_mol_K": 427, "strongest_harmonic_infrared_bands_[cm⁻¹,km/mol]": [[234, 76], [718, 86], [793, 128], [850, 59], [3039, 48]], "atoms_Å": "Mg 0.000 0.000 0.000; C -0.837 -0.624 2.057; C -0.921 -1.757 1.212; C -2.176 -2.469 0.810; C -2.319 -2.670 -0.694; C 0.405 -2.104 0.846; C 1.297 -1.200 1.477; C 0.529 -0.281 2.224; H -1.679 -0.128 2.519; H -3.034 -1.907 1.188; H -2.211 -3.443 1.308; H -3.243 -3.199 -0.936; H -2.335 -1.711 -1.219; H -1.489 -3.254 -1.095; H 0.691 -2.939 0.224; H 2.375 -1.220 1.408; H 0.913 0.525 2.832; N -0.188 1.099 -1.527; H -0.503 2.057 -1.542; H 0.074 0.860 -2.470"}}, {"species": "EtCpH", "name": "1-ethylcyclopentadiene", "formula": "C7H10", "smiles": "CCC1=CC=CC1", "spin": "singlet"}], "run_times": ["search over shapes, conformers and spins, with the learned potential OrbMol-v2, 4 runs (4 to 33 atoms): 11 to 315 s each on 4 vCPUs (AMD EPYC).", "PBE0-D3(BJ) relaxations and vibrations, in the DFT code (33 atoms): 314 s on 16 vCPUs (AMD EPYC).", "single points in four functionals, with PBE0's charges and bond orders, in the DFT code, 2 runs (33 to 37 atoms): 179 to 224 s each on 16 vCPUs (AMD EPYC).", "PBE0-D3(BJ) relaxations and vibrations, in the DFT code (4 atoms): 7 s on 4 vCPUs (AMD EPYC).", "single points in four functionals, with PBE0's charges and bond orders, in the DFT code (4 atoms): 15 s on 4 vCPUs (AMD EPYC).", "PBE0-D3(BJ) relaxations and vibrations, in the DFT code, 2 runs (17 to 20 atoms): 26 to 218 s each on 8 vCPUs (AMD EPYC).", "single points in four functionals, with PBE0's charges and bond orders, in the DFT code, 2 runs (17 to 20 atoms): 40 to 90 s each on 8 vCPUs (AMD EPYC).", "CCSD(T) in a triple-zeta basis, and MP2 in a quadruple-zeta one, in the DFT code (33 atoms): 104 s on one H100.", "CCSD(T) in a triple-zeta basis, and MP2 in a quadruple-zeta one, in the DFT code (4 atoms): 3 s on 4 vCPUs (AMD EPYC).", "CCSD(T) in a triple-zeta basis, and MP2 in a quadruple-zeta one, in the DFT code, 2 runs (17 to 20 atoms): 94 to 507 s each on 16 vCPUs (AMD EPYC).", "search for the saddle point, with the learned potential OrbMol-v2 (37 atoms): 2,042 s on 4 vCPUs (AMD EPYC).", "PBE0-D3(BJ) saddle search and vibrations, in the DFT code (37 atoms): 582 s on 16 vCPUs (AMD EPYC).", "CCSD(T) in a triple-zeta basis, and MP2 in a quadruple-zeta one, in the DFT code (37 atoms): 87 s on one H200."]}